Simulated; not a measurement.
{"formula": "ScIr3B2", "space_group": "P6/mmm", "property": "magnetic ordering temperature, exchange couplings and magnons", "method": {"name": "r²SCAN linear response, with a classical Monte Carlo", "program": "The DFT code and UppASD 6.0.2"}, "notes": ["The spins are turned slightly, with all the electrons free to relax, and the energy is mapped on E = −Σ J e·e over pairs of unit vectors, so a positive J favours parallel spins.", "The Curie–Weiss temperature is much rougher than an ordering temperature, and can have the wrong sign where couplings compete.", "A coupling's neighbours are the number of such pairs that an atom of its first site has, on average.", "The values leave out spin–orbit coupling.", "The remaining notes are on the crystal's structure and ground state.", "r²SCAN can give a metal moments that are too large, or that the real one lacks, and can choose the wrong order."], "caution": "Some of these results are doubtful; see the notes after them.", "structure": {"cell": {"a": 5.539, "c": 2.903}, "sites": [["Sc", "1a", 0, 0, 0], ["Ir", "3g", 0.5, 0, 0.5], ["B", "2c", "1/3", "2/3", 0]], "relaxed_in": "r²SCAN", "starting_structure": "a calculated one from the Materials Project"}, "values": {"neel_temperature_K": null, "mean_field_temperature_K": 275, "curie_weiss_temperature_K": 268, "model_keeps_the_order": true, "magnon_bandwidth_meV": 844, "mean_spins_with_what_they_induce_μB": {"Sc": 0.31}, "chief_couplings": [{"pair": "Sc–Sc", "distance_Å": 2.9, "neighbours": 2, "spins": "parallel", "J_meV": 32.6}, {"pair": "Sc–Sc", "distance_Å": 5.54, "neighbours": 6, "spins": "67% opposed", "J_meV": -0.48}, {"pair": "Sc–Sc", "distance_Å": 5.81, "neighbours": 2, "spins": "parallel", "J_meV": 4.5}, {"pair": "Sc–Sc", "distance_Å": 6.25, "neighbours": 12, "spins": "67% opposed", "J_meV": 0.16}]}, "ground_state": {"method": "r²SCAN", "program": "dft", "energy_above_hull_meV_per_atom": 57, "magnetic_order": "antiferromagnetic", "kind_of_order_is_decided_in_this_method": false}, "notes_on_the_results": {"notes": ["No d or f shell in it has a moment of over 0.25 μB, so the model takes the atoms with the largest moments for its spins. Such moments needn't act as rigid spins, so its temperatures may be far off.", "In this calculation it is a metal.", "All of one atom's couplings add up to: Sc +71.2 meV. In such a sum each counts as positive where it favours this order. The model fades them out between 12 and 24 Å, and each sum is of the faded ones, though the chief couplings are given whole. In the model, parallel spins lie 0.88 meV per spin above this order, with the structure held.", "In the model this order is stable against every small turn, so no spiral, canting or other order lies lower.", "In a classical Monte Carlo (UppASD) it orders at 20 K, against 275 K in mean field. Its couplings of over a twentieth of the strongest join the spins only into chains. The Monte Carlo's figure then rests on what little holds the order together, and on the shape of the sample that was simulated, so it isn't given as a value. Whether and where the real crystal orders would also depend on quantum fluctuations and on the anisotropy, which is left out.", "The magnons are from linear spin-wave theory without anisotropy, and long waves travel at 19 km/s in the fastest direction. The long waves' speed in the slowest direction couldn't be settled. But the long waves depend too much on distant couplings for that to be given as a value. The higher magnons would be broadened by the electrons' spin flips. The model holds these small moments at a fixed size, so its magnons may be far off.", "The response is on a k-mesh of 576 points, with a smearing of 0.1 eV.", "A metal's distant couplings converge slowly. In our test on 142 metals of up to 16 atoms, by the force theorem, a k-mesh 1.5 times as fine, with the couplings faded out by 36 Å, changed the mean-field temperature by a median 1%. It changed those stiffnesses and magnon speeds that we would give as values by a median 3%, and one in ten by over 14%, and it reversed the order's stability against small turns in 9 of the metals.", "The remaining notes are on the crystal's structure and ground state.", "The magnetic order is undecided, since the lowest states are too close to rank with confidence."]}, "run_times": {"this_property": ["r²SCAN single point (12 atoms, 135 k-points, spin-polarised, light settings): 15 s on 4 vCPUs (Intel Xeon).", "r²SCAN single point with exchange couplings (12 atoms, 576 k-points, spin-polarised): 6.5 min on 8 vCPUs (Intel Xeon).", "UppASD, classical Heisenberg Monte Carlo temperature scan with the model's ground state and spin waves (2 spins and 724 couplings per cell, supercells of some thousands of spins): 11 min on 2 vCPUs (AMD EPYC).", "Together these used 74 vCPU-minutes."]}}